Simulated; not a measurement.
{"material": "Pm-3m VIr₃(110) on Im-3m Nb(110)", "family": "joints between two conductors", "design": {"substrate": "Nb", "film": "VIr3", "fit": 1}, "method": "One abrupt interface between two stoichiometric slabs in vacuum, at 0 K, with the film strained to the substrate. Indices are on the axes of each space group's standard setting. Each crystal was relaxed beforehand in r²SCAN+rVV10 in VASP. The learned potential PET-MAD ranked its faces and endings, and with D3 chose the arrangement, and but for magnetic metals and some other magnets set the film's thinning and inner displacements and each slab's far face, which DFT holds as they are. r²SCAN+rVV10 in our DFT code (PAW, 480 eV, dipole correction) relaxed up to 6 Å on each side of the interface, and the same atoms of each slab alone, for up to three pairs of endings. The values are those of the pair with the highest work of separation less the cost of its two cuts, which is the potential's less what the bare slabs gain in DFT.", "check_against_measurements": {"summary": "The works were compared with published values for 30 pairs. The 6 pairs of solid elements, whose values rest on estimated surface energies, were 0.27 J/m² off (root mean square), but the 24 of a metal on a carbide, nitride or boride, mostly measured as liquid drops and then raised by 28% (the median by which the solid metals' calculated surface energies exceed their liquids' measured surface tensions), were 1.3 J/m² too high on average, and their differences hardly beat predicting none (1.15 against 1.26 J/m²). The work functions of 41 faces, nearly all of elements, were 0.31 eV off, and 0.11 eV too low on average. Works between other compounds, and the distance, are unchecked. About a fifth of the library was added after this comparison: most of its magnets, ordered alloys and semimetals, every crystal of over 24 atoms, and those with Pr, Nd or a noble gas.", "properties": {"work of separation": {"bar": "missed, with an error in a change of 1.18 J/m², against a bar of 0.45 and 1.44 for predicting no change", "least_change_taken_as_resolved": "1.45 J/m²"}, "contact potential": {"bar": "missed, with an error in a change of 0.41 eV, against a bar of 0.30 and 0.82 for predicting no change", "least_change_taken_as_resolved": "0.45 eV"}}}, "warnings": ["Nothing tests how far the two crystals would react in time, or whether this interface could be grown. Other faces, endings or oxygen contents can give very different values."], "substrate": {"formula": "Nb", "space_group": "Im-3m", "lattice_lengths_A": [3.294, 3.294, 3.294], "face": "(110)", "cells_in_the_ending": 1, "outer_planes_before_relaxing": "Nb, Nb at 2.3 Å", "bare_work_function_eV": 4.69}, "film": {"formula": "VIr3", "space_group": "Pm-3m", "lattice_lengths_A": [3.8, 3.8, 3.8], "face": "(110)", "cells_in_the_ending": 1, "outer_planes_before_relaxing": "Ir₂, VIr at 1.3 Å, Ir₂ at 2.7 Å", "on_the_relaxed_bare_face": "each element's outermost atom lies at a depth of 0.0 Å for Ir and 1.2 Å for V", "note": "The lattice lengths are the unstrained crystal's, and the bare levels the strained film's.", "bare_work_function_eV": 4.73}, "fit": "3 cells of VIr₃(110) on 8 of Nb(110), with [1-11] along [001], in 61.4 Å² and 100 atoms; the film is strained by +0.1% and +0.1% in the plane and +0.1% along its normal", "values": {"work_of_separation_J_per_m2": 6.14, "shortest_distance_across_A": 2.58, "contact_potential_eV": 0.04}, "standard_errors": {}, "definitions": {"work_of_separation_J_per_m2": "The energy to part the interface into two relaxed slabs, with the film still strained.", "shortest_distance_across_A": "The shortest distance between an atom of the substrate and one of the film.", "contact_potential_eV": "The film's work function less the substrate's, on the bare faces that join."}, "search": ["the learned potential PET-MAD, with D3's dispersion, relaxed 32 placings of 2 pairs of endings, and has a work of separation of 6.29 J/m² for this one", "VIr₃ ends, before relaxing and in one cell of its face, in Ir₂, VIr at 1.3 Å, Ir₂ at 2.7 Å"], "other_endings": ["in the same DFT with VIr₃ ending in VIr, Ir₂ at 1.3 Å, VIr at 2.7 Å, which ranks 0.93 J/m² behind: contact potential −0.37 eV and work of separation 5.21 J/m², with a bare work function of 4.32 eV for VIr₃ and Ir–Nb nearest across (its joined cell's furthest atom, of Nb, moved 0.24 Å)"], "bonding": "shortest distance across 2.58 Å (Ir–Nb, the film's atom first); contacts within 1.17 times their covalent radii and 0.7 Å of both atoms' shortest: Ir–Nb 42.4 per nm² at 2.58–3.23 Å, V–Nb 3.3 per nm² at 3.15 Å", "structure": {"cell_A": [[3.804, 5.379, 0.0], [-7.608, 5.379, 0.0], [0.0, 0.0, 38.4]], "symbols": "Nb Nb Nb Nb Nb Nb Nb Nb Nb Nb Nb Nb Nb Nb Nb Nb Nb Nb Nb Nb Nb Nb Nb Nb Nb Nb Nb Nb Nb Nb Nb Nb Nb Nb Nb Nb Nb Nb Nb Nb V Ir Ir Ir V Ir Ir Ir V Ir Ir Ir V Ir Ir Ir V Ir Ir Ir V Ir Ir Ir V Ir Ir Ir V Ir Ir Ir V Ir Ir Ir V Ir Ir Ir V Ir Ir Ir V Ir Ir Ir V Ir Ir Ir V Ir Ir Ir V Ir Ir Ir", "substrate_atoms": 40, "positions_from_the_learned_potential_A": [[-0.0, 8.07, 7.63], [-2.86, 4.03, 9.86], [-3.8, 2.69, 12.2], [-2.88, 4.01, 14.52], [-3.88, 2.85, 17.16], [-4.76, 5.38, 7.63], [-3.81, 6.72, 9.86], [-4.75, 5.38, 12.2], [-3.75, 6.73, 14.49], [-4.82, 5.43, 16.67], [-3.81, 10.76, 7.63], [0.95, 1.34, 9.86], [0.0, 0.0, 12.2], [0.91, 1.33, 14.49], [-0.06, 0.1, 17.0], [-0.95, 2.69, 7.63], [-0.0, 4.03, 9.86], [-0.95, 2.69, 12.2], [0.04, 4.06, 14.52], [-1.01, 2.73, 16.68], [-1.9, 5.38, 7.63], [-0.95, 6.72, 9.86], [-1.9, 5.38, 12.2], [-0.9, 6.77, 14.57], [-1.83, 5.33, 16.68], [-2.86, 8.07, 7.63], [-1.9, 9.41, 9.86], [-2.85, 8.07, 12.2], [-1.93, 9.38, 14.55], [-2.78, 7.96, 17.0], [-5.71, 8.07, 7.63], [2.85, 4.03, 9.86], [-5.71, 8.07, 12.2], [-4.72, 9.44, 14.55], [-5.63, 8.01, 16.68], [0.95, 5.38, 7.63], [1.9, 6.72, 9.86], [0.95, 5.38, 12.2], [1.86, 6.68, 14.56], [1.03, 5.23, 17.16], [-0.16, 0.45, 30.68], [1.11, 4.94, 30.77], [0.47, 2.69, 29.64], [-2.05, 1.8, 29.64], [1.11, 4.94, 28.22], [-0.16, 0.46, 28.22], [-2.06, 1.8, 26.88], [0.48, 2.7, 26.88], [-0.16, 0.45, 25.54], [1.11, 4.94, 25.54], [0.47, 2.7, 24.19], [-2.06, 1.8, 24.19], [1.11, 4.94, 22.83], [-0.16, 0.45, 22.84], [-2.06, 1.79, 21.52], [0.48, 2.7, 21.52], [-0.13, 0.45, 20.17], [1.06, 4.93, 20.15], [0.46, 2.67, 18.82], [-2.01, 1.75, 18.86], [-1.43, 4.04, 30.68], [-3.96, 3.15, 30.77], [-0.8, 6.28, 29.64], [-3.32, 5.39, 29.64], [-3.96, 3.14, 28.22], [-1.43, 4.04, 28.22], [-3.33, 5.39, 26.88], [-0.79, 6.28, 26.88], [-1.43, 4.04, 25.54], [-3.97, 3.14, 25.54], [-0.79, 6.28, 24.19], [-3.33, 5.39, 24.19], [-3.96, 3.14, 22.84], [-1.43, 4.04, 22.83], [-3.33, 5.38, 21.52], [-0.79, 6.29, 21.52], [-1.43, 4.04, 20.11], [-3.91, 3.16, 20.15], [-0.84, 6.32, 18.86], [-3.31, 5.41, 18.82], [-2.69, 7.63, 30.68], [-5.23, 6.73, 30.77], [-5.87, 4.49, 29.64], [-4.59, 8.97, 29.64], [-5.23, 6.73, 28.22], [-2.7, 7.63, 28.22], [-4.6, 8.97, 26.88], [-5.86, 4.49, 26.88], [-2.7, 7.63, 25.54], [-5.23, 6.73, 25.54], [-5.87, 4.49, 24.19], [-4.6, 8.97, 24.19], [-5.23, 6.73, 22.79], [-2.7, 7.63, 22.84], [-4.61, 8.98, 21.52], [-5.85, 4.48, 21.52], [-2.72, 7.63, 20.17], [-5.23, 6.73, 20.17], [-5.87, 4.43, 18.86], [-4.59, 9.03, 18.86]], "relaxed_positions_A": [[-0.0, 8.07, 7.63], [-2.86, 4.03, 9.86], [-3.8, 2.69, 12.2], [-2.87, 4.01, 14.48], [-3.87, 2.83, 17.1], [-4.76, 5.38, 7.63], [-3.81, 6.72, 9.86], [-4.75, 5.38, 12.2], [-3.77, 6.74, 14.47], [-4.82, 5.45, 16.69], [-3.81, 10.76, 7.63], [0.95, 1.34, 9.86], [0.0, 0.0, 12.2], [0.92, 1.34, 14.47], [-0.06, 0.1, 16.99], [-0.95, 2.69, 7.63], [-0.0, 4.03, 9.86], [-0.95, 2.69, 12.2], [0.02, 4.06, 14.48], [-1.01, 2.73, 16.71], [-1.9, 5.38, 7.63], [-0.95, 6.72, 9.86], [-1.9, 5.38, 12.2], [-0.93, 6.76, 14.53], [-1.84, 5.34, 16.72], [-2.86, 8.07, 7.63], [-1.9, 9.41, 9.86], [-2.85, 8.07, 12.2], [-1.91, 9.39, 14.53], [-2.79, 7.98, 16.99], [-5.71, 8.07, 7.63], [2.85, 4.03, 9.86], [-5.71, 8.07, 12.2], [-4.75, 9.44, 14.53], [-5.64, 8.0, 16.69], [0.95, 5.38, 7.63], [1.9, 6.72, 9.86], [0.95, 5.38, 12.2], [1.88, 6.69, 14.53], [1.02, 5.24, 17.1], [-0.16, 0.45, 30.69], [1.11, 4.94, 30.78], [0.47, 2.69, 29.65], [-2.05, 1.8, 29.65], [1.11, 4.93, 28.22], [-0.16, 0.45, 28.23], [-2.06, 1.8, 26.89], [0.48, 2.69, 26.89], [-0.16, 0.45, 25.54], [1.11, 4.94, 25.54], [0.48, 2.69, 24.2], [-2.06, 1.8, 24.2], [1.1, 4.94, 22.81], [-0.16, 0.45, 22.87], [-2.06, 1.79, 21.53], [0.48, 2.69, 21.54], [-0.12, 0.43, 20.12], [1.06, 4.92, 20.16], [0.46, 2.68, 18.86], [-2.03, 1.74, 18.86], [-1.42, 4.04, 30.69], [-3.96, 3.14, 30.78], [-0.8, 6.28, 29.65], [-3.32, 5.39, 29.65], [-3.96, 3.14, 28.22], [-1.43, 4.04, 28.23], [-3.33, 5.38, 26.89], [-0.79, 6.28, 26.89], [-1.43, 4.04, 25.54], [-3.96, 3.14, 25.54], [-0.79, 6.28, 24.2], [-3.33, 5.38, 24.2], [-3.95, 3.14, 22.81], [-1.43, 4.04, 22.86], [-3.34, 5.38, 21.54], [-0.79, 6.28, 21.53], [-1.43, 4.04, 20.05], [-3.92, 3.15, 20.16], [-0.82, 6.34, 18.86], [-3.32, 5.4, 18.86], [-2.69, 7.62, 30.69], [-5.23, 6.73, 30.78], [-5.87, 4.48, 29.65], [-4.59, 8.97, 29.65], [-5.23, 6.73, 28.22], [-2.69, 7.63, 28.23], [-4.6, 8.97, 26.89], [-5.86, 4.49, 26.89], [-2.69, 7.62, 25.54], [-5.23, 6.73, 25.54], [-5.86, 4.49, 24.2], [-4.59, 8.97, 24.2], [-5.23, 6.73, 22.79], [-2.69, 7.62, 22.87], [-4.6, 8.97, 21.53], [-5.86, 4.49, 21.53], [-2.73, 7.65, 20.12], [-5.23, 6.73, 20.18], [-5.86, 4.42, 18.86], [-4.6, 9.04, 18.86]], "largest_force_eV_per_A": 0.032}, "run_times": ["structure search with the learned potential PET-MAD and D3 (100 atoms): 144 s on 16 vCPUs (Intel Xeon).", "r²SCAN+rVV10 relaxation of a slab in our DFT code, 5 runs (40 to 100 atoms): 15 to 628 s each on 16 vCPUs (AMD EPYC, Intel Xeon).", "r²SCAN+rVV10 single point of a slab in our DFT code, 5 runs (40 to 100 atoms): 24 to 505 s each on 16 vCPUs (AMD EPYC, Intel Xeon)."]}